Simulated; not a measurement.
{"formula": "C16H16BrNO3", "space_group": "P-1", "property": "electric field gradients and quadrupole couplings", "method": {"name": "r²SCAN+rVV10", "program": "dft", "known_error": "In our tests on 74 crystals, 83 quadrupole couplings of various elements lay typically 10% from the measured ones, and within 25% four times in five, though small ones can be far off."}, "notes": ["The gradients are for atoms at rest. Vzz is the tensor's principal value of largest size. A coupling is the size of eQVzz/h, for the isotope's tabulated quadrupole moment Q (Stone, IAEA, INDC(NDS)-0833, 2021). A site's number counts its element's sites in the structure's order.", "Our tests had no ²H, and no ¹⁴N in a molecule. Where water or a CH₃, NH₃ or NH₄ group turns, a measured coupling is an average, and can be far smaller.", "The remaining notes are on the crystal's structure and ground state.", "In a crystal of molecules, the gap in r²SCAN+rVV10 was typically 35 to 45% narrower than by G₀W₀ in our tests."], "caution": "Some of these results are doubtful; see the notes after them.", "values": {"sites": {"C1": {"Vzz_1e21_V_per_m2": 2.48, "asymmetry": 0.94}, "C2": {"Vzz_1e21_V_per_m2": -3.13, "asymmetry": 0.4}, "C3": {"Vzz_1e21_V_per_m2": 3.66, "asymmetry": 0.21}, "C4": {"Vzz_1e21_V_per_m2": 1.67, "asymmetry": 0.35}, "C5": {"Vzz_1e21_V_per_m2": -3.36, "asymmetry": 0.13}, "C6": {"Vzz_1e21_V_per_m2": 2.76, "asymmetry": 0.23}, "C7": {"Vzz_1e21_V_per_m2": 2.56, "asymmetry": 0.06}, "C8": {"Vzz_1e21_V_per_m2": -3.44, "asymmetry": 0.9}, "C9": {"Vzz_1e21_V_per_m2": -2.46, "asymmetry": 0.88}, "C10": {"Vzz_1e21_V_per_m2": 4.65, "asymmetry": 0.09}, "C11": {"Vzz_1e21_V_per_m2": 4.72, "asymmetry": 0.18}, "C12": {"Vzz_1e21_V_per_m2": 3.12, "asymmetry": 0.1}, "C13": {"Vzz_1e21_V_per_m2": 1.91, "asymmetry": 0.39}, "C14": {"Vzz_1e21_V_per_m2": 4.75, "asymmetry": 0.06}, "C15": {"Vzz_1e21_V_per_m2": 2.5, "asymmetry": 0.24}, "C16": {"Vzz_1e21_V_per_m2": 2.77, "asymmetry": 0.06}, "H1": {"Vzz_1e21_V_per_m2": 2.62, "asymmetry": 0.05, "isotope": "2H", "quadrupole_coupling_size_MHz": 0.181, "highest_NQR_line_MHz": 0.138}, "H2": {"Vzz_1e21_V_per_m2": 2.84, "asymmetry": 0.07, "isotope": "2H", "quadrupole_coupling_size_MHz": 0.197, "highest_NQR_line_MHz": 0.151}, "H3": {"Vzz_1e21_V_per_m2": 2.89, "asymmetry": 0.08, "isotope": "2H", "quadrupole_coupling_size_MHz": 0.2, "highest_NQR_line_MHz": 0.154}, "H4": {"Vzz_1e21_V_per_m2": 2.7, "asymmetry": 0.08, "isotope": "2H", "quadrupole_coupling_size_MHz": 0.186, "highest_NQR_line_MHz": 0.144}, "H5": {"Vzz_1e21_V_per_m2": 2.71, "asymmetry": 0.08, "isotope": "2H", "quadrupole_coupling_size_MHz": 0.187, "highest_NQR_line_MHz": 0.144}, "H6": {"Vzz_1e21_V_per_m2": 2.7, "asymmetry": 0.08, "isotope": "2H", "quadrupole_coupling_size_MHz": 0.186, "highest_NQR_line_MHz": 0.144}, "H7": {"Vzz_1e21_V_per_m2": 2.71, "asymmetry": 0.09, "isotope": "2H", "quadrupole_coupling_size_MHz": 0.187, "highest_NQR_line_MHz": 0.145}, "H8": {"Vzz_1e21_V_per_m2": 2.69, "asymmetry": 0.08, "isotope": "2H", "quadrupole_coupling_size_MHz": 0.186, "highest_NQR_line_MHz": 0.143}, "H9": {"Vzz_1e21_V_per_m2": 2.7, "asymmetry": 0.08, "isotope": "2H", "quadrupole_coupling_size_MHz": 0.186, "highest_NQR_line_MHz": 0.144}, "H10": {"Vzz_1e21_V_per_m2": 2.81, "asymmetry": 0.05, "isotope": "2H", "quadrupole_coupling_size_MHz": 0.194, "highest_NQR_line_MHz": 0.148}, "H11": {"Vzz_1e21_V_per_m2": 2.9, "asymmetry": 0.09, "isotope": "2H", "quadrupole_coupling_size_MHz": 0.201, "highest_NQR_line_MHz": 0.155}, "H12": {"Vzz_1e21_V_per_m2": 2.75, "asymmetry": 0.09, "isotope": "2H", "quadrupole_coupling_size_MHz": 0.19, "highest_NQR_line_MHz": 0.146}, "H13": {"Vzz_1e21_V_per_m2": 2.65, "asymmetry": 0.08, "isotope": "2H", "quadrupole_coupling_size_MHz": 0.183, "highest_NQR_line_MHz": 0.141}, "H14": {"Vzz_1e21_V_per_m2": 2.86, "asymmetry": 0.07, "isotope": "2H", "quadrupole_coupling_size_MHz": 0.198, "highest_NQR_line_MHz": 0.151}, "H15": {"Vzz_1e21_V_per_m2": 2.81, "asymmetry": 0.06, "isotope": "2H", "quadrupole_coupling_size_MHz": 0.194, "highest_NQR_line_MHz": 0.148}, "H16": {"Vzz_1e21_V_per_m2": 2.75, "asymmetry": 0.08, "isotope": "2H", "quadrupole_coupling_size_MHz": 0.19, "highest_NQR_line_MHz": 0.147}, "O1": {"Vzz_1e21_V_per_m2": 17.3, "asymmetry": 0.62, "isotope": "17O", "quadrupole_coupling_size_MHz": 10.7, "highest_NQR_line_MHz": 3.01}, "O2": {"Vzz_1e21_V_per_m2": -20.1, "asymmetry": 0.84, "isotope": "17O", "quadrupole_coupling_size_MHz": 12.4, "highest_NQR_line_MHz": 3.38}, "O3": {"Vzz_1e21_V_per_m2": -19.9, "asymmetry": 0.87, "isotope": "17O", "quadrupole_coupling_size_MHz": 12.3, "highest_NQR_line_MHz": 3.32}, "N": {"Vzz_1e21_V_per_m2": -8.63, "asymmetry": 0.1, "isotope": "14N", "quadrupole_coupling_size_MHz": 4.26, "highest_NQR_line_MHz": 3.3}, "Br": {"Vzz_1e21_V_per_m2": 71.7, "asymmetry": 0.07, "Vzz_axis": "towards a neighbouring C", "isotope": "79Br", "quadrupole_coupling_size_MHz": 535, "highest_NQR_line_MHz": 268}}}, "structure": {"cell": {"a": 7.83, "b": 9.721, "c": 10.697, "alpha": 93.02, "beta": 108.8, "gamma": 109.9}, "sites": [["C", "2i", 0.0626, 0.1676, 0.3227], ["C", "2i", 0.0642, 0.2213, 0.4463], ["C", "2i", 0.0977, 0.7728, 0.3912], ["C", "2i", 0.1025, 0.8343, 0.5192], ["C", "2i", 0.106, 0.9462, 0.7681], ["C", "2i", 0.1074, 0.7028, -0.0019], ["C", "2i", 0.1093, 0.7491, 0.1237], ["C", "2i", 0.2364, 0.6371, 0.9904], ["C", "2i", 0.2381, 0.7298, 0.2409], ["C", "2i", 0.2619, 0.4756, 0.5027], ["C", "2i", 0.2622, 0.1034, 0.9829], ["C", "2i", 0.2689, 0.9468, 0.6119], ["C", "2i", 0.2723, 0.0021, 0.7348], ["C", "2i", 0.3594, 0.1583, 0.3277], ["C", "2i", 0.3629, 0.6132, 0.1044], ["C", "2i", 0.365, 0.6614, 0.2295], ["H", "2i", 0.0469, 0.2875, 0.6855], ["H", "2i", 0.008, 0.7193, 0.9085], ["H", "2i", 0.0154, 0.8063, 0.1316], ["H", "2i", 0.1584, 0.5172, 0.5234], ["H", "2i", 0.2165, 0.1288, 0.064], ["H", "2i", 0.2455, 0.4743, 0.3973], ["H", "2i", 0.2909, 0.0403, 0.2826], ["H", "2i", 0.3167, 0.2037, 0.9429], ["H", "2i", 0.377, 0.0592, 0.0192], ["H", "2i", 0.3967, 0.9926, 0.5851], ["H", "2i", 0.4026, 0.0901, 0.8035], ["H", "2i", 0.41, 0.5469, 0.5669], ["H", "2i", 0.4195, 0.172, 0.437], ["H", "2i", 0.4616, 0.5604, 0.0968], ["H", "2i", 0.4695, 0.6504, 0.3197], ["H", "2i", 0.4756, 0.2131, 0.2912], ["O", "2i", 0.0918, 0.9942, 0.8836], ["O", "2i", 0.221, 0.2289, 0.2867], ["O", "2i", 0.231, 0.3296, 0.5346], ["N", "2i", 0.2534, 0.7833, 0.3693], ["Br", "2i", 0.2479, 0.5868, 0.8196]], "relaxed_in": "r²SCAN+rVV10", "starting_structure": "a measured one from the Crystallography Open Database"}, "ground_state": {"method": "r²SCAN+rVV10", "program": "dft", "energy_above_hull_meV_per_atom": 285, "magnetic_order": "none"}, "notes_on_the_results": {"notes": ["By Löwdin's projections, Br's p orbital along the axis of Vzz holds 1.22 electrons, and the two across it 1.94 each on average. These counts move charge from anions to cations, so they compare only between sites with like neighbours, and to about 0.03 electron. In our tests such counts followed large changes of a gradient, but not always those of about 10%.", "Where the asymmetry is near 1, Vzz's sign and axis say little."]}, "run_times": {"this_property": ["r²SCAN+rVV10 single point with electric field gradients (74 atoms, 60 k-points): 44 s on 16 vCPUs (Intel Xeon).", "r²SCAN+rVV10 single point (74 atoms, 60 k-points): 74 s on 16 vCPUs (Intel Xeon).", "Together these used 31 vCPU-minutes."]}}